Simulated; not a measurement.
{"formula": "Mg3Nb6O11", "space_group": "P-3m1", "property": "thermal expansion", "method": {"name": "the quasi-harmonic approximation to first order (Grüneisen's relation), by finite displacements in r²SCAN", "program": "The DFT code for the forces and stresses, with our own scripts for the phonons and their sums", "known_error": "In our test of r²SCAN on 31 insulators without moments, mostly simple and all bonded in three dimensions, the mean coefficient near 300 K was typically 9% from the measured one, and nine in ten were within 20%, while the seven whose axes were compared, all uniaxial, were typically 1 × 10⁻⁶/K off along an axis and 4 at worst, which a crystal that expands more may exceed."}, "notes": ["The phonons are frozen waves at 2 special wavevectors, in supercells of up to 40 atoms, with the crystal pulled and pushed by up to 0.8%.", "The modes and the stiffness are kept as at 0 K, so above 300 K a real crystal's coefficient usually rises further than these do.", "The full quasi-harmonic approximation, which lets the crystal soften as it swells and here, as a simplification, takes each frequency as a straight line in the strain, tends to overshoot in insulators.", "The listed modes are at the volume of 0 K, and their Grüneisen parameters are for pressure from all sides. A single mode's is less sure than a group's, above all at a low frequency.", "Left out are defects, melting and other changes of phase, and any anharmonicity beyond the modes' shift with strain.", "A mean coefficient is over the directions, and at one temperature unless a range is named. The bulk moduli are Reuss's bound. Those at 0 and 300 K are the static lattice's at those temperatures' volumes, so they have only the softening that comes from swelling. The modes are grouped by frequency, and their Grüneisen parameters are weighted by heat capacity. Those, the thermal pressures and any compliances are at the volume of 0 K with zero-point motion, and the mean coefficient is the thermal pressure over three times the modulus there."], "structure": {"cell": {"a": 6.049, "c": 7.467}, "sites": [["Mg", "1a", 0, 0, 0], ["Mg", "2d", "1/3", "2/3", 0.0765], ["Nb", "6i", 0.1544, 0.8456, 0.653], ["O", "2d", "1/3", "2/3", 0.8123], ["O", "3f", 0.5, 0, 0.5], ["O", "6i", 0.1559, 0.8441, 0.1733]], "relaxed_in": "r²SCAN", "starting_structure": "a measured one from the Crystallography Open Database"}, "values": {"mean_linear_expansion_at_300_K_1e-6_per_K": 5.3, "expansion_by_axis_at_300_K_1e-6_per_K": {"a": 4.7, "b": 4.7, "c": 6.4}, "thermal_pressure_by_axis_at_300_K_MPa_per_K": {"a": 2.9, "b": 2.9, "c": 3.2}, "compliances_at_0_K_per_TPa": {"S11 + S12": 2.64, "S13": -0.95, "S33": 3.7}, "mean_linear_expansion_by_temperature_1e-6_per_K": {"100 K": 1.1, "200 K": 3.7, "300 K": 5.3, "400 K": 6.0, "500 K": 6.5, "700 K": 6.9, "1000 K": 7.1, "1300 K": 7.2}, "mean_linear_expansion_from_300_to_1000_K_1e-6_per_K": 6.6, "fully_quasi_harmonic_expansion_at_300_K_1e-6_per_K": 5.4, "mean_gruneisen_parameter_at_300_K": 1.14, "mean_frequency_by_third_of_the_modes_cm-1": {"lowest": 210, "middle": 357, "highest": 535}, "gruneisen_parameter_by_third_of_the_modes": {"lowest": 0.6, "middle": 1.3, "highest": 1.7}, "part_of_mean_expansion_by_third_of_the_modes_1e-6_per_K": {"lowest": 1.2, "middle": 2.0, "highest": 2.1}, "thermal_pressure_at_300_K_MPa_per_K": 3.0, "zero_point_swelling_percent_of_volume": 0.66, "volume_at_300_K_Å3_per_atom": 11.93, "density_at_300_K_g_per_cm3": 5.61, "static_bulk_modulus_GPa": 197, "bulk_modulus_at_0_K_GPa": 192, "bulk_modulus_at_300_K_GPa": 191, "heat_capacity_at_constant_pressure_at_300_K_J_per_K_mol_atoms": 19.2, "specific_heat_at_300_K_J_per_g_K": 0.476, "calculated_wavevectors": [{"at": "A", "percent_of_zone": 25.0, "modes_as_cm-1_and_gruneisen_parameter": [[63, 0.0], [63, 0.0], [124, 1.4], [124, 1.4], [133, 1.3], [153, 1.2], [188, 0.74], [213, 0.44], [213, 0.44], [223, 0.93], [226, 0.71], [226, 0.71], [229, 0.68], [229, 0.68], [265, -0.13], [265, -0.13], [265, 0.72], [274, 1.15], [274, 1.15], [282, 0.57], [282, 0.57], [294, 0.73], [298, 1.19], [298, 1.19], [330, 0.17], [343, 0.96], [358, 1.81], [358, 1.81], [362, 1.63], [362, 1.63], [365, 1.81], [365, 1.81], [380, 1.14], [393, 0.9], [398, 1.39], [398, 1.39], [399, 1.2], [405, 1.83], [405, 1.83], [420, 1.22], [432, 2.22], [432, 2.22], [462, 1.13], [462, 1.13], [473, 0.97], [473, 0.97], [484, 2.11], [487, 1.59], [493, 1.62], [528, 2.23], [533, 2.52], [557, 2.05], [557, 2.05], [573, 1.91], [595, 1.69], [595, 1.69], [599, 1.7], [599, 1.7], [696, 1.21], [730, 1.29]]}, {"at": "L", "percent_of_zone": 75.0, "modes_as_cm-1_and_gruneisen_parameter": [[120, 0.2], [123, -0.4], [131, -0.4], [134, 0.3], [137, 1.4], [167, 0.8], [198, 0.6], [205, 1.3], [207, 0.5], [223, 0.69], [239, 0.55], [240, 0.55], [250, 0.99], [255, 0.98], [256, 0.78], [259, 1.1], [271, 1.0], [277, 1.15], [279, -0.38], [286, 0.75], [289, 0.92], [292, 0.8], [301, 0.54], [306, 1.39], [311, 0.19], [313, 0.74], [339, 2.12], [351, 1.51], [360, 1.65], [361, 1.25], [363, 1.91], [367, 1.65], [377, 1.15], [379, 1.66], [383, 1.64], [394, 1.74], [398, 1.81], [400, 1.15], [409, 1.01], [421, 1.14], [434, 2.08], [440, 1.89], [442, 0.95], [443, 1.98], [445, 1.69], [476, 1.44], [478, 1.23], [497, 1.33], [511, 1.6], [525, 2.62], [531, 1.94], [532, 2.37], [553, 2.07], [557, 2.12], [582, 1.86], [602, 1.66], [615, 1.63], [641, 1.33], [665, 1.31], [710, 1.28]]}]}, "measured": ["Measured: volume 11.80 Å³/atom (diffraction)."], "ground_state": {"method": "r²SCAN", "program": "dft", "energy_above_hull_meV_per_atom": 0, "magnetic_order": "none"}, "notes_on_the_results": {"notes": ["As a check, a set that samples the zone more coarsely (one special wavevector, in a supercell of 40 atoms) gives a mean coefficient of 5.4 × 10⁻⁶/K and a mean Grüneisen parameter of 1.17, both at 300 K. Along an axis the two sets' coefficients differ by up to 0.5 × 10⁻⁶/K. Both sets were chosen by the learned potentials PET-OMAD and PET-MAD, which give 5.8 and 6.4 × 10⁻⁶/K for the mean coefficient at 300 K, on structures that the potentials relaxed and DFT didn't.", "In the coarser set of wavevectors, the Grüneisen parameters of the groups of modes differ by up to 0.07, and their mean frequencies by up to 4%.", "Modes with a negative Grüneisen parameter cancel 2% of what the rest adds to the mean coefficient. In the coarser set that share is 1%.", "In DFT the crystal has no imaginary mode at the wavevectors that were calculated for these numbers, near the volume that zero-point motion gives it. It is stable throughout the zone in the learned potentials PET-OMAD, PET-MAD and PET-OMat, on structures that the potentials relaxed and DFT didn't.", "A separate calculation of its harmonic spectrum, by frozen waves, found no imaginary mode at its own wavevectors.", "The remaining notes are on the crystal's structure and ground state.", "At its size, the gap in r²SCAN is typically 20 to 40% too narrow, by our tests, and can be under half the real one."]}, "run_times": {"this_property": ["The learned potential PET-OMAD, relaxation, and quasi-harmonic phonons in supercells (20-atom unit cell): 5.5 min on 4 vCPUs (AMD EPYC).", "The learned potential PET-MAD, relaxation, and quasi-harmonic phonons in supercells (20-atom unit cell): 5.5 min on 4 vCPUs (AMD EPYC).", "The learned potential PET-OMat, relaxation, and quasi-harmonic phonons in supercells (20-atom unit cell): 5.5 min on 4 vCPUs (AMD EPYC).", "r²SCAN single point, 4 runs (20 atoms, 288 k-points): 18 to 25 s each on 4 vCPUs (AMD EPYC), summing to 85 s.", "r²SCAN single point, 126 runs: from 8 s (20 atoms, 288 k-points) to 2.0 min (40 atoms, 120 k-points) on 16 vCPUs, summing to 2.3 h.", "Together these used 38 vCPU-hours."]}}